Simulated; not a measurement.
{"formula": "ZnS", "space_group": "P6_3mc", "property": "point defect", "of": {"defect": "interstitial Zn"}, "method": {"name": "r²SCAN supercell at one k-point, searched from several starting structures in PBEsol, corrected for its size, and set against HSE06's band edges", "program": "VASP 6.6.1, with our DFT code for the band edges and the permittivity, and pydefect 0.10.1 for the correction", "known_error": "This sort of defect wasn't checked systematically, but donors' levels deeper than 0.1 eV were 0.4 eV from measured ones on average, and anion vacancies' 0.6 eV; formation energies were 0.5 eV off for Schottky and Frenkel pairs, nearly all in halides, and a like calculation of neutral oxygen vacancies was 0.8 eV off."}, "notes": ["Charges from +2 to 0 were calculated, in a supercell of 180 atoms whose images lie 11.4 Å apart. There, at one mean-value k-point, away from Γ, VASP relaxed nine defect structures with PBEsol, and then, with r²SCAN, the best at each charge that the defect held. A relaxation stops, often at its first step in the second functional, once it is predicted to gain under 4 meV more in the first or 8 meV in the second, and that gain is counted. One that runs out of steps may have up to 50 meV left. The size correction (after Kumagai and Oba) uses a static permittivity of 8.5 to 8.6 by axis.", "The remaining notes are on the crystal's structure and ground state.", "The gap in r²SCAN is typically 20 to 30% too narrow, by our tests."], "caution": "Some of these results are doubtful; see the notes after them.", "values": {"host_band_gap_eV": 3.38, "stable_charges": [2, 1, 0], "further_charges_may_be_stable": true, "transition_levels": [{"charges": "+2/+1", "above_valence_band_eV": 2.24, "below_conduction_band_eV": 1.14}, {"charges": "+1/0", "above_valence_band_eV": 2.38, "below_conduction_band_eV": 1.0}], "formation_energy_with_fermi_level_at_valence_band_top_eV": {"+2": -1.29, "+1": 0.95, "0": 3.33}, "formation_energy_with_fermi_level_in_mid_gap_eV": 2.09, "growth_for_these_energies": {"favours_the_defect": "most", "chemical_potentials_from_elements_at_0_K_eV": {"Zn": 0.0}, "in_equilibrium_with": ["elemental Zn"]}, "opposite_growth": {"chemical_potentials_from_elements_at_0_K_eV": {"Zn": -1.96}, "in_equilibrium_with": ["elemental S"], "adds_to_formation_energy_eV": 1.96}, "unpaired_electrons": {"+2": 0, "+1": 1, "0": 0}, "capture_of_a_carrier": {"charge_before": 1, "captures": "hole", "zero_phonon_line_eV": 2.24, "relaxation_energy_eV": 0.84, "mean_phonon_energy_meV": null, "huang_rhys_factor": null, "classical_barrier_to_nonradiative_capture_eV": null, "emission_peak_if_radiative_eV": 1.4, "emission_width_at_300_K_eV": 0.51}}, "structure": {"cell": {"a": 3.811, "c": 31.137}, "sites": [["Zn", "2a", 0, 0, 0], ["Zn", "2a", 0, 0, 0.2002], ["Zn", "2b", "1/3", "2/3", 0.1001], ["Zn", "2b", "1/3", "2/3", 0.4001], ["Zn", "2b", "1/3", "2/3", 0.8001], ["S", "2a", 0, 0, 0.0749], ["S", "2a", 0, 0, 0.2751], ["S", "2b", "1/3", "2/3", 0.1752], ["S", "2b", "1/3", "2/3", 0.475], ["S", "2b", "1/3", "2/3", 0.8751]], "relaxed_in": "r²SCAN", "starting_structure": "a measured one from the Crystallography Open Database"}, "ground_state": {"method": "r²SCAN", "program": "our DFT code", "energy_above_hull_meV_per_atom": 0, "magnetic_order": "none"}, "notes_on_the_results": {"notes": ["Aligned by the mean electrostatic potential, HSE06's valence-band top lies 0.46 eV below r²SCAN's, and its conduction-band bottom 0.20 eV above r²SCAN's, whose gap is 2.72 eV with the supercell's settings. Unless it is said below, a deep level stays put while those edges move, so its depth changes by that edge's shift.", "At a charge of +2, it has 4 S at 2.33 Å. At a charge of +1, with one unpaired electron and 44% of the atoms' spin on one Zn, it has 3 S at 2.48 Å and 6 Zn at 2.64 to 3.00 Å. At a charge of 0, it has 6 Zn at 2.54 to 2.95 Å and 3 S at 2.59 Å.", "At a charge of +1 the defect can capture a hole from the valence-band top, which frees 2.24 eV. The atoms then rearrange, by 23.6 amu^½ Å in mass-weighted distance, and give 0.84 eV to phonons, so the emission peaks at 1.40 eV. Of that relaxation, 0.05 eV is the correction for the cell's size, mostly for the ions' polarisation beyond it. The motion and its forces are only those within the cell. An atom moves by 1.5 Å or more, so that distance is too long if a like site lies nearer. By the forces that set off that motion, the phonons' mean energy is 25 meV, and so the Huang–Rhys factor is 34. That makes the band 0.34 eV wide at half its height in the cold, and 0.51 eV at 300 K. The two states' parabolas cross 0.58 eV up, which is the classical barrier to capture without light. Any error in HSE06's gap passes into these energies. One pair of parabolas doesn't describe so long a move, so the phonons' energy, the Huang–Rhys factor and the barrier can't be trusted. In our tests in GaN, this method's emission peaks were 0.15 to 0.9 eV too low.", "No run was made at a negative charge, since the search stops where PBEsol shows no level of the defect's own for more electrons, so such a state isn't ruled out.", "With the Fermi level less than 0.64 eV above the valence-band top its energy is below zero, so it would form until it had pushed the Fermi level back.", "The charge +1 is stable by only 0.07 eV, which is within this method's error, so it may not be stable at all. Each charge's spin was chosen at a k-point that splits degenerate levels, and in PBEsol unless another came close there, so a higher one may be the true one. Only its likeliest places were calculated, so a lower one may have been missed. Only the nearest neighbours are listed, so longer bonds may be left out. HSE06 often makes so wide a gap too narrow, by a few tenths of an eV or, in the widest, by over 2 eV, so levels may lie further from one edge or both than is given, and one just inside the true gap may be missed. The edges' error also passes into the formation energies of charged states, and of those with a shallow or localised carrier.", "Another form of this crystal is 1 meV per atom lower, so this one may be unstable to a distortion that this supercell can't hold."]}, "run_times": {"this_property": ["Our DFT code, r²SCAN single point (20 atoms, 36 k-points): 9 s on 4 vCPUs (AMD EPYC).", "Our DFT code, HSE06 single point (20 atoms, 36 k-points): 36 s on 16 vCPUs (AMD EPYC).", "Our DFT code, r²SCAN single point with band energies (20 atoms, 64 k-points, bands at 4 k-points): 15 s on 4 vCPUs (AMD EPYC).", "Our DFT code, r²SCAN DFPT Γ-point phonons, permittivity and Born charges with their ground state (20 atoms, 49 k-points, further k-points of its own for the field's response): 92 s on 16 vCPUs (AMD EPYC).", "pydefect, finite-size charge corrections, 10 runs: 2 to 5 s each on 4 vCPUs, summing to 32 s.", "Its runs, timed or not, include those on the perfect crystal, and any on an element, but not those behind its hull of competing phases."]}}